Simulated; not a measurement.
{"formula": "LiCeNi4", "space_group": "F-43m", "property": "relaxed structure and formation energy", "method": {"name": "r²SCAN", "program": "dft", "known_error": "On alloys and other crystals with few anions or none in our tests, it missed measured formation enthalpies by 0.05 eV per atom and volumes by 1.5% on average. Its competing phases and elements may have used any of our builds. Put on one zero, their energies agreed within 0.13 meV per atom in nine of ten, but about one magnetic run in fifty ended in another state."}, "notes": ["A learned potential took the relaxation's first steps, and DFT finished it. No distortion of lower symmetry was looked for, except any that an order of spins or orbitals brings, so the crystal may be unstable against one.", "The hull is built from a list of measured and predicted phases of these elements, in the same method. Most of those were relaxed by a learned potential and then loosely by DFT, which in a few left the potential's cell as it was.", "In our tests the cohesive energies of 22 transition metals missed by 0.4 eV per atom on average, and a compound carries its elements' errors in proportion.", "The states at the Fermi level are averaged over about 0.1 eV.", "Our list of phases has no other structure of this formula, so none was compared.", "r²SCAN leaves the 4f electron of trivalent Ce at the Fermi level, which can make an insulator a metal. A partly filled 4f shell has several states in r²SCAN, and a calculation can end in one that is up to 0.1 eV per atom above the lowest."], "structure": {"cell": {"a": 6.873}, "sites": [["Li", "4a", 0, 0, 0], ["Ce", "4c", 0.25, 0.25, 0.25], ["Ni", "16e", 0.6261, 0.6261, 0.6261]], "relaxed_in": "r²SCAN", "before_relaxation": {"source": "a calculated one from the Alexandria database", "space_group": "F-43m", "cell": {"a": 6.943}, "sites": [["Li", "4a", 0, 0, 0], ["Ce", "4c", 0.25, 0.25, 0.25], ["Ni", "16e", 0.626, 0.626, 0.626]]}}, "values": {"formation_energy_eV_per_atom": -0.274, "energy_above_hull_meV_per_atom": 0, "cohesive_energy_eV_per_atom": 4.3, "band_gap_eV": 0.0, "states_at_fermi_level_per_eV_per_atom": 1.26, "unenhanced_sommerfeld_coefficient_mJ_per_K2_per_mol_of_atoms": 2.97, "density_g_per_cm3": 7.81, "volume_Å3_per_atom": 13.53, "magnetic_order": "none", "list_of_orders": [{"order": "parallel spins on Ce with Ni opposed (0.2 μB on Ce)", "energy_meV_per_magnetic_atom": -0.7}, {"order": "no moments", "energy_meV_per_magnetic_atom": 0}], "dimensions_of_bonding": 3, "is_polar": false, "nearest_neighbours_Å": {"Ni–Ni": 2.41, "Ce–Ni": 2.85, "Li–Ni": 2.85}, "neighbours": {"Li": "12 Ni at 2.85 Å and 4 Ce at 2.98 Å", "Ce": "12 Ni at 2.85 Å and 4 Li at 2.98 Å", "Ni": "6 Ni (3 at 2.41 and 3 at 2.45 Å), 3 Li at 2.85 Å and 3 Ce at 2.85 Å [icosahedron]"}, "lowest_mixture_of_other_formulas": [{"formula": "Ce5Ni19", "space_group": "R-3m", "share_of_atoms": 0.667, "formation_energy_eV_per_atom": -0.317, "structure_is_by_analogy": true}, {"formula": "CeNi5", "space_group": "P6/mmm", "share_of_atoms": 0.167, "formation_energy_eV_per_atom": -0.299, "structure_is_from": "the Materials Project"}, {"formula": "Li", "share_of_atoms": 0.167}], "energy_above_that_mixture_meV_per_atom": -13}, "notes_on_the_results": {"notes": ["The formation energy is relative to bcc Li, fcc Ce and ferromagnetic fcc Ni.", "The relaxed crystal is itself among the listed phases, one from Alexandria.", "This is the lowest state found from seven collinear starts. The list's distances and energies, per Ce or Ni atom, are from rougher runs with fewer k-points, on the structure relaxed from parallel spins. The differences below zero are too small for those runs to tell, and the lowest had no final run."]}, "run_times": {"relaxation_and_ground_state": ["The learned potential PET-OMat, first guess at the structure, which DFT may not use (6 atoms): 12 s on 4 vCPUs (AMD EPYC).", "r²SCAN single point, 13 runs: from 2 s (6 atoms, 432 k-points, light settings) to 49 s (12 atoms, 216 k-points, spin-polarised, light settings) on 4 vCPUs (AMD EPYC), summing to 2.3 min.", "r²SCAN relaxation (6 atoms, 8×8×8 k-mesh, 6 steps): 5 s on 4 vCPUs (AMD EPYC).", "r²SCAN single point with band energies (6 atoms, 8×8×8 k-mesh, bands at 108 k-points): 6 s on 4 vCPUs (AMD EPYC).", "Together these used 11 vCPU-minutes."]}}